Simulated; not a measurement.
{"formula": "RhCu", "space_group": "R-3m", "property": "band gap", "method": {"name": "HSE06, without phonons or spin–orbit coupling", "program": "dft", "known_error": "In our tests HSE06 closed several narrow gaps, of up to 0.3 eV, and an optical one of 0.75 eV. A zero can also be false where the real crystal has a lower symmetry."}, "caution": "The crystal's structure or ground state is in some doubt; see the notes after the results.", "values": {"band_gap_eV": 0.0}, "structure": {"cell": {"a": 2.646, "c": 12.688}, "sites": [["Rh", "3a", 0, 0, 0], ["Cu", "3b", 0, 0, 0.5]], "relaxed_in": "r²SCAN", "starting_structure": "a calculated one from the Materials Project"}, "ground_state": {"method": "r²SCAN", "program": "dft", "energy_above_hull_meV_per_atom": 62, "band_gap_eV": 0.0, "magnetic_order": "ferromagnetic", "kind_of_order_is_decided_in_this_method": false}, "notes_on_the_results": {"notes": ["Neither spin has a gap at the Fermi level in HSE06.", "The remaining notes are on the crystal's structure and ground state.", "Another structure of this formula, one from Alexandria in space group P4/nmm, lies 27 meV per atom below the crystal.", "The magnetic order is undecided, since the lowest states are too close to rank with confidence. DFT often gives a metal weak moments that the real one lacks, so this one's may not be real.", "The ground state leaves out spin–orbit coupling, which is strong on Rh, and can change or remove the moments, and with them the order and any gap."]}, "run_times": {"this_property": ["HSE06 single point with band energies (2 atoms, 500 k-points, bands at 7 k-points, spin-polarised): 15 s on 16 vCPUs (Intel Xeon).", "HSE06 single point (2 atoms, 500 k-points, spin-polarised): 12 s on 16 vCPUs (Intel Xeon).", "Together these used 7.2 vCPU-minutes."]}}